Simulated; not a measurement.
{"formula": "TiSbTe4", "space_group": "C2/m", "property": "plasma frequency and Fermi velocity", "method": {"name": "r²SCAN+rVV10", "program": "The DFT code and BoltzTraP2 26.3.1", "known_error": "In our tests on 28 metals, its plasma frequencies missed the measured ones by 13% in the median and were mostly too high, most of all in the magnets Fe and FeSn, at 1.7 and 2.6 times the measured."}, "notes": ["BoltzTraP2 interpolated the bands from 952 irreducible k-points. The sums over the Fermi surface are at 300 K, without spin–orbit coupling. The plasma frequency is Drude's, unscreened. All electrons are taken to have one mean free path λ, which isn't calculated. Correlations that make electrons heavier are left out."], "values": {"plasma_frequency_eV": 3.08, "rms_fermi_velocity_1e5_m_per_s": 4.54, "resistivity_times_mean_free_path_1e-16_ohm_m2": 25.5, "lowest_plasma_frequency_eV": 2.37, "highest_plasma_frequency_eV": 3.94, "resistivity_times_mean_free_path_along_best_axis_1e-16_ohm_m2": 16.1, "resistivity_times_mean_free_path_along_worst_axis_1e-16_ohm_m2": 38.7}, "structure": {"cell": {"a": 14.406, "b": 3.9, "c": 7.326, "beta": 118.63}, "sites": [["Ti", "2a", 0, 0, 0], ["Sb", "2d", 0, 0.5, 0.5], ["Te", "4i", 0.1356, 0, 0.8283], ["Te", "4i", 0.3713, 0, 0.7221]], "relaxed_in": "r²SCAN+rVV10", "starting_structure": "a calculated one from the Alexandria database"}, "ground_state": {"method": "r²SCAN+rVV10", "program": "dft", "energy_above_hull_meV_per_atom": 50, "magnetic_order": "none"}, "notes_on_the_results": {"notes": ["The plasma frequency is 3.94 eV along b, 2.70 at 19° from c and 2.37 at 19° from the normal to the bc plane, with a root mean square of 3.08. On their own k-mesh, these sums have 0.53 states per eV and atom at the Fermi level.", "The resistivity times λ is 16.1 × 10⁻¹⁶ Ω m² along b, 33.5 at 17° from [10−1] and 38.7 at 23° from [101], with a harmonic mean of 25.5."]}, "run_times": {"this_property": ["r²SCAN+rVV10 single point with band energies, 5 runs (6 atoms, 240 k-points): from 10 s (bands at 137 k-points) to 17 s (bands at 952 k-points) on 16 vCPUs (AMD EPYC), summing to 64 s.", "BoltzTraP2, band interpolation and Boltzmann transport, 3 runs (6 atoms, 4 bands): from 4 s (137 irreducible k-points) to 8 s (952 irreducible k-points) on 4 vCPUs (AMD EPYC), summing to 16 s.", "Together these used 18 vCPU-minutes."]}}